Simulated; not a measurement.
{"formula": "IrCu4Zn3", "space_group": "Immm", "property": "plasma frequency and Fermi velocity", "method": {"name": "r²SCAN", "program": "The DFT code and BoltzTraP2 26.3.1", "known_error": "In our tests on 28 metals, its plasma frequencies missed the measured ones by 13% in the median and were mostly too high, most of all in the magnets Fe and FeSn, at 1.7 and 2.6 times the measured."}, "notes": ["BoltzTraP2 interpolated the bands from 818 irreducible k-points. The sums over the Fermi surface are at 300 K, without spin–orbit coupling. The plasma frequency is Drude's, unscreened. All electrons are taken to have one mean free path λ, which isn't calculated. Correlations that make electrons heavier are left out."], "structure": {"cell": {"a": 3.524, "b": 3.761, "c": 15.101}, "sites": [["Ir", "2a", 0, 0, 0], ["Cu", "4i", 0, 0, 0.2468], ["Cu", "4j", 0.5, 0, 0.3711], ["Zn", "2c", 0.5, 0.5, 0], ["Zn", "4j", 0.5, 0, 0.13]], "relaxed_in": "r²SCAN", "starting_structure": "a calculated one from the Alexandria database"}, "values": {"plasma_frequency_eV": 5.67, "rms_fermi_velocity_1e5_m_per_s": 7.46, "resistivity_times_mean_free_path_1e-16_ohm_m2": 12.1, "lowest_plasma_frequency_eV": 5.28, "highest_plasma_frequency_eV": 5.91, "resistivity_times_mean_free_path_along_best_axis_1e-16_ohm_m2": 11.1, "resistivity_times_mean_free_path_along_worst_axis_1e-16_ohm_m2": 14.0}, "ground_state": {"method": "r²SCAN", "program": "dft", "energy_above_hull_meV_per_atom": 14, "magnetic_order": "none"}, "notes_on_the_results": {"notes": ["The plasma frequency is 5.91 eV along a, 5.80 along b and 5.28 along c, with a root mean square of 5.67. On their own k-mesh, these sums have 0.28 states per eV and atom at the Fermi level.", "The resistivity times λ is 11.1 × 10⁻¹⁶ Ω m² along a, 11.4 along b and 14.0 along c, with a harmonic mean of 12.1."]}, "run_times": {"this_property": ["r²SCAN single point with band energies (8 atoms, 512 k-points, bands at 130 k-points): 21 s on 4 vCPUs (AMD EPYC).", "r²SCAN single point with band energies, 4 runs (8 atoms, 512 k-points): from 11 s (bands at 320 k-points) to 18 s (bands at 818 k-points) on 16 vCPUs (AMD EPYC), summing to 55 s.", "BoltzTraP2, band interpolation and Boltzmann transport, 3 runs (8 atoms): from 11 s (5 bands, 130 irreducible k-points) to 15 s (6 bands, 373 irreducible k-points) on 4 vCPUs (AMD EPYC), summing to 39 s.", "Together these used 19 vCPU-minutes."]}}